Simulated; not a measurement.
{"title": "A matched pair for the selective deposition of Ru: RuO₄, with BuNH₂ as the inhibitor, on Ru(0001) and on SiOCH", "precursor": "RuO₄ [ruthenium tetroxide]", "inhibitor": "BuNH₂ [butylamine]", "co-reactant": "H₂ [hydrogen]", "series": ["Selective deposition: RuO₄ [ruthenium tetroxide], after each inhibitor, on two surfaces. The first is bare Ru(0001), and the second is methylated amorphous SiO₂ (a model of SiOCH), with 2.8 Si–CH₃ and 1.4 OH per nm²"], "method": "Plane-wave PAW DFT, on periodic slabs. Learned potentials quenched any glass and proposed the poses and paths, and r²SCAN+rVV10 refined the lowest, so it gives the structures, bond lengths and charges. The other functionals' energies are single points on those structures, with hybrids only where the slab has a gap. A lower pose or path may exist, and only a few sorts of first reaction were searched. On a layer those were up to three sorts at what is left of the surface, and one attack on the inhibitor.", "known_errors": "Such calculations failed our test of whether they predict a measured selectivity. A kinetic rule, which we fixed beforehand, turned their energies into a call of growth on one surface, on the other, or with no selectivity. It was right for 22 of 50 published cases (44%), where always saying “no selectivity” is right for 25. Of the 25 selective cases it got 6 and had 3 backwards, and it called 9 of the other 25 selective. Where all the functionals agreed it was right for 19 of 38. On 24 further cases it got 11, as does that same guess. This tests the slabs, the energies and that rule together, and says nothing of any one energy's accuracy. The simpler comparisons of rates that are given here weren't tested themselves, and neither they nor the methods' agreement should be read as a forecast of whether or where a film grows. Each surface is one small, ideal patch, which is taken to stay as it is. A rate is that of the most reactive site that was found, however scarce, so a face with few such sites can seem as reactive as one with many. Steps, grain boundaries, dirt, later reactions, the precursor's decomposition in the gas and the growth of nuclei are left out, so a ratio of first steps' rates isn't a film's selectivity. This method's transition states missed our check against measurements: r²SCAN+rVV10 put 18 of 19, mostly of small molecules on silicon and metals, lower against the gas than experiments do, and was off by 0.38 eV on average (76% of their mean size, or 3.7 decades in a rate at 250 °C), and rev-vdW-DF2 by 0.30 eV (59%). A second check judged r²SCAN+rVV10's mean errors by pass marks that we fixed beforehand. Its measurements are mostly of small molecules, and its desorptions mostly of weakly bound ones, near 200 K. The 55 free-energy barriers to desorption from metals were 22% off, mostly too high, which passes, but is no better than guessing one value for all (rev-vdW-DF2 was 30% off, mostly too low, and misses). Without Au and Ag r²SCAN+rVV10's error is 32%, which would miss. The 31 on bare oxides and graphite were 18% off, which passes (rev-vdW-DF2 was 29% off, and misses). The 20 prefactors of desorption were 1.5 decades off, mostly too high, which only just passes, but is no better than guessing one value for all. The 16 free-energy barriers to a first reaction on metals were 26% off, mostly too low, which misses (rev-vdW-DF2 was 26% off, mostly too low, and misses). The 14 free-energy barriers to a layer's decomposition on metals were 51% off, mostly too high, which misses, and is no better than guessing one value for all (rev-vdW-DF2 was 50% off, and misses). The worst was four times too high, in a perfect layer that left its fragments no free site, and 3 more layers gave no value. The 10 chances that a precursor reacts at a collision were 4.2 decades off, too high in 8, which misses, and is no better than guessing one value for all (rev-vdW-DF2 was 4.0 decades off, too high in 8, and misses). About half of those references are our estimates from the dose that saturates a face, whereas the calculation is for its best site. The 12 chances that H₂ or CH₄ reacts at a collision with a metal were 1.6 decades off, too high in 12, which passes (rev-vdW-DF2 was 1.0 decades off, too high in 10, and passes). The 43 full layers' densities were 27% off, which misses. On metals the outcome was right for 42 of 43 molecules that react on heating, and 18 of 27 that leave whole, which misses. Another 5 of its slowest cases hadn't ended. No rate was checked for a precursor of Mo, Ru or Hf, on a native oxide, or for any precursor on a layer. The SiOCH slab may not be in its lowest form. ", "definitions": "Energies are electronic ones, in eV, with no zero-point term. A binding energy, a top and a reaction energy count from the surface and the molecule apart, and are negative where they lie lower. A reaction's top is its highest saddle, or what stands in for one, and its products may lie higher still. Its barrier is that top above the whole molecule's bound state, as it's given. No barrier was searched between that state and the gas or a path's start, so the desorption barrier is taken as the binding's size. A reaction's values are those of the site where its path was followed, and its product may lie lower at another. A table of the fastest reaction's rates takes each method's own fastest at each temperature. But on a layer each reaction's way in from the gas was followed too, and gives the top where it's the harder step. A layer's loss counts from the intact layer, with any co-reactant apart. It's that of one of the better-held molecules, so a weaker one may go sooner, and the last ones later. A method that has no value for it is given r²SCAN+rVV10's in the fates. Those and the uptakes are a freshly dosed layer's, before any co-reactant. A star marks what is bound to the surface, and ·H a molecule or ligand that has taken up a hydrogen.", "rates": {"about": "Rates are by transition-state theory, from each named method's energies on r²SCAN+rVV10's structures, with a value for each temperature. The spread is the range of the methods' logarithms. rev-vdW-DF2 and optB88-vdW are close kin, so their agreement shows little. Gases are ideal, with their translation, rigid rotation, symmetry number and spin. Calculated vibrations are r²SCAN+rVV10's harmonic ones, of the whole molecule and of the surface's light atoms that it engages. A small imaginary one counts as real, and any under 50 cm⁻¹ is raised to that. Vibrations from the clean face are r²SCAN+rVV10's harmonic ones for the same sort of state without the inhibitor, so they leave out any entropy that crowding takes. Estimated vibrations come from a rule of ours, which turns a gas's rigid motions into soft vibrations and is fitted to calculated ones, so their prefactors are only typical ones. On 919 calculated states, most of them outside that fit, it misses the free energy's thermal part by 12% on average (about 13-fold in a rate at 280 °C), and by far more with bulky ligands, so it's shifted to match a like calculated state where there is one. Every site is taken to cover 0.2 nm², to match the calculated one, to ignore its neighbours and to trap each molecule that strikes it while it's empty. Desorption follows from that by detailed balance. “At once” marks a constant over kT/h, about 10¹³ s⁻¹, where this theory fails and no spread is given. A reaction's rate is how fast an unreacted site is converted for good, if that were its only reaction. A product can fall back until its by-product leaves, or until a further step uses it up, which is assumed to take a second. Only the time that a site spends unreacted is counted, so a rate can exceed that step's. A reaction with no barrier, whose product lies below the bound molecule, is taken straight from the gas, with no wait as that molecule, so its rate is an upper limit. A layer's group that leaves as a molecule counts as lost only once it's in the gas. An H atom that splits off an arriving molecule on a metal is assumed not to return. The rate includes the wait for a molecule, so it can't exceed the collisions, and methods that all reach that limit may still differ on the barrier. Tunnelling, other conformers and a weakly bound molecule's free gliding are left out, so the spread isn't the whole error. These are single steps on an ideal face, and not rates of growth.", "celsius": [150, 250, 350], "pressures_Pa": {"precursor": 10, "inhibitor": 100, "co-reactant": 100}}, "surfaces": {"Ru(0001)": {"is": "bare Ru(0001)", "work_function_eV": {"r²SCAN+rVV10": 5.15}}, "SiOCH": {"is": "methylated amorphous SiO₂ (a model of SiOCH), with 2.8 Si–CH₃ and 1.4 OH per nm²", "note": "This is one patch of 1.5 nm² of one glass, whose sites differ from each other and from other patches'. It has strained small rings, and hollows about 5 Å deep. Its methyls are all on top, where a real low-k film also has them inside, and often pores.", "slab's_band_edges_from_the_vacuum_eV": {"r²SCAN+rVV10": {"highest_filled": -7.73, "lowest_empty": -1.43}, "HSE06-D3(BJ)": {"highest_filled": -8.57, "lowest_empty": -1.24}}}}, "precursor_on_the_clean_surfaces": {"Ru(0001)": {"cell": "1.01 nm², 64 atoms before the gas, 3×3 k-points and 540 eV", "doubts": ["Some of these results are doubtful; see the notes after them."], "whole_molecule": {"held_by": "9 bonds between its O and the face's Ru and 1 bond between its Ru and the face's Ru", "shortest_distances_Å": {"its O to the face's Ru": 2.13, "its Ru to the face's Ru": 2.78}, "its_most_stretched_bond": "Ru–O, by 17%", "bader_charge_of_the_bound_molecule_e": -1.9, "binding_energy_eV": {"r²SCAN+rVV10": -4.76, "rev-vdW-DF2": -4.09, "optB88-vdW": -4.15, "spread": "0.67 eV (14%)"}, "vibrations": "calculated", "desorption": {"log10_prefactor_per_second_at_250_C": 16.8, "log10_rate_constant_per_second": {"r²SCAN+rVV10": [-39.2, -28.5, -21.2], "rev-vdW-DF2": [-31.1, -21.9, -15.7], "optB88-vdW": [-31.9, -22.5, -16.2], "spread": [8.1, 6.6, 5.5]}}}, "fastest_reaction_by_r²SCAN+rVV10_at_250_C": {"equation": "RuO₄ → RuO₃* + O*", "doubts": ["Some of these results are doubtful; see the notes after them."], "sort": "scission of its Ru–O bond", "lengths_at_its_top_Å": {"Ru–O, parting": 2.31}, "bader_charge_of_the_gas's_atoms_at_its_end_e": -2.4, "reaction_energy_eV": {"r²SCAN+rVV10": -5.64, "rev-vdW-DF2": -4.83, "optB88-vdW": -4.86, "spread": "0.81 eV (14%)"}, "vibrations": "calculated", "notes_on_the_results": {"doubts": ["One of its bonds parts where no saddle was located, so its saddle is that of another stage.", "Its reaction energy is that of a lower form of the product, to which no way was calculated."]}}, "notes_on_the_results": {"doubts": ["The search for poses also met a reacted state (RuO₄ → RuO₂* + O* + O*) at about -6.7 eV in r²SCAN+rVV10, below the bound molecule and every product on the surface that is given. No path to it is given, so the molecule may be held more firmly than these values and rates suggest.", "One of its paths starts from a minimum at about -5.3 eV in r²SCAN+rVV10, which lies below the bound molecule but wasn't counted as whole. A molecule that settles there is held more firmly, and may face higher barriers, than is given."]}}, "SiOCH": {"cell": "1.45 nm², 109 atoms before the gas, 1×1 k-points and 540 eV", "doubts": ["Some of these results are doubtful; see the notes after them."], "whole_molecule": {"held_by": "1 hydrogen bond between its O and the face's H", "shortest_distances_Å": {"its O to the face's H": 2.04}, "bader_charge_of_the_bound_molecule_e": -0.03, "binding_energy_eV": {"r²SCAN+rVV10": -0.6, "rev-vdW-DF2": -0.48, "optB88-vdW": -0.69, "HSE06-D3(BJ)": -0.7, "ωB97M-V": -0.58, "spread": "0.22 eV (37%)"}, "vibrations": "calculated", "desorption": {"log10_prefactor_per_second_at_250_C": 15.4, "log10_rate_constant_per_second": {"r²SCAN+rVV10": [9.5, 10.7, 11.4], "rev-vdW-DF2": [11.0, 11.9, 12.5], "optB88-vdW": [8.5, 9.8, 10.7], "HSE06-D3(BJ)": [8.4, 9.8, 10.6], "ωB97M-V": [9.8, 10.9, 11.6], "spread": [2.6, 2.1, 1.9]}}}, "fastest_reaction_by_r²SCAN+rVV10_at_250_C": {"equation": "C–H* + RuO₄ → C–(RuO₄·H)*", "doubts": ["Some of these results are doubtful; see the notes after them."], "sort": "addition of the face's C–H to two of its oxo ligands", "lengths_at_its_top_Å": {"C–H, parting": 1.49, "H–O, forming": 1.12, "O–C, forming": 2.27}, "bader_charge_of_the_gas's_atoms_at_its_end_e": -1.21, "reaction_energy_eV": {"r²SCAN+rVV10": -1.36, "rev-vdW-DF2": -1.07, "optB88-vdW": -1.23, "HSE06-D3(BJ)": -2.16, "ωB97M-V": -2.54, "spread": "1.47 eV (108%)"}, "vibrations": "calculated", "log10_prefactor_per_second_at_250_C": 11.5, "notes_on_the_results": {"doubts": ["Its reaction energy is that of a lower form of the product, to which no way was calculated."]}}, "other_reactions": [{"equation": "O–H* + RuO₄ → O–RuO₃(OH)*", "r²SCAN+rVV10": {"reaction_energy_eV": 0.54}, "notes_on_the_results": {"doubts": ["At 250 °C its product mostly falls back."]}}], "notes_on_the_results": {"doubts": ["The search for poses also met a reacted state at about -1.7 eV in r²SCAN+rVV10, below the bound molecule and every product on the surface that is given. No path to it is given, so the molecule may be held more firmly than these values and rates suggest."]}}}, "inhibitor_on_the_clean_surfaces": {"Ru(0001)": {"cell": "1.01 nm², 64 atoms before the gas, 3×3 k-points and 510 eV", "whole_molecule": {"held_by": "1 bond between its N and the face's Ru", "shortest_distances_Å": {"its N to the face's Ru": 2.21}, "bader_charge_of_the_bound_molecule_e": 0.09, "binding_energy_eV": {"r²SCAN+rVV10": -1.85, "rev-vdW-DF2": -1.6, "optB88-vdW": -1.65, "spread": "0.25 eV (14%)"}, "vibrations": "calculated", "desorption": {"log10_prefactor_per_second_at_250_C": 18.1, "log10_rate_constant_per_second": {"r²SCAN+rVV10": [-3.1, 1.0, 3.7], "rev-vdW-DF2": [-0.2, 3.3, 5.7], "optB88-vdW": [-0.7, 2.9, 5.3], "spread": [2.9, 2.3, 2.0]}}}, "fastest_reaction_by_r²SCAN+rVV10_at_250_C": {"equation": "BuNH₂ → C₄H₁₀N* + H*, by C–H scission", "doubts": ["Some of these results are doubtful; see the notes after them."], "sort": "scission of one of its C–H bonds", "lengths_at_its_top_Å": {"C–H, parting": 1.55}, "bader_charge_of_the_gas's_atoms_at_its_end_e": -0.46, "vibrations": "calculated", "log10_prefactor_per_second_at_250_C": 12.8, "notes_on_the_results": {"doubts": ["By r²SCAN+rVV10 at 250 °C its H could return within a second, so its rate holds only if that H is carried off."]}}, "other_reactions": [{"equation": "BuNH₂ → C₄H₁₀N* + H*, by N–H scission"}]}, "SiOCH": {"cell": "1.45 nm², 109 atoms before the gas, 1×1 k-points and 540 eV", "whole_molecule": {"held_by": "1 hydrogen bond between its N and the face's H and 1 hydrogen bond between its H and the face's O", "shortest_distances_Å": {"its N to the face's H": 1.64, "its H to the face's O": 2.2}, "bader_charge_of_the_bound_molecule_e": 0.09, "binding_energy_eV": {"r²SCAN+rVV10": -1.05, "rev-vdW-DF2": -1.03, "optB88-vdW": -1.24, "HSE06-D3(BJ)": -1.12, "ωB97M-V": -1.04, "spread": "0.21 eV (20%)"}, "vibrations": "calculated", "desorption": {"log10_prefactor_per_second_at_250_C": 17.9, "log10_rate_constant_per_second": {"r²SCAN+rVV10": [6.6, 8.8, 10.3], "rev-vdW-DF2": [6.8, 8.9, 10.4], "optB88-vdW": [4.3, 6.9, 8.7], "HSE06-D3(BJ)": [5.7, 8.1, 9.6], "ωB97M-V": [6.7, 8.9, 10.3], "spread": [2.5, 2.0, 1.7]}}}, "fastest_reaction_by_r²SCAN+rVV10_at_250_C": {"equation": "OH* + BuNH₂ → C₄H₁₀N* + H₂O", "sort": "condensation of its N–H with the face's O–H group", "lengths_at_its_top_Å": {"N–H, parting": 1.32, "Si–O, parting": 1.98, "H–O, forming": 1.19, "Si–N, forming": 1.83}, "desorption_barrier_of_the_by_product_eV": {"rev-vdW-DF2": 0.4, "optB88-vdW": 0.44, "HSE06-D3(BJ)": 0.41, "ωB97M-V": 0.39}, "vibrations": "calculated", "log10_prefactor_per_second_at_250_C": 12.5}, "other_reactions": [{"equation": "BuNH₂ → C₄H₁₀N* + H*, by N–H scission, opening one of the face's Si–O bonds", "notes_on_the_results": {"doubts": ["At 250 °C its product mostly falls back.", "A path with a saddle 0.22 eV lower was passed over, for its poorer product or its other stages."]}}]}}, "inhibitor_layers": {"Ru(0001)": {"form": "a layer of C₄H₁₀N from BuNH₂, held by C–Ru and N–Ru bonds (BuNH₂ → C₄H₁₀N* + ½ H₂)", "molecules_in_the_cell": 4, "molecules_per_nm2": 2.5, "height_Å": 4.2, "bonds_to_the_face": {"C–Ru": {"for_each_molecule": 1.0, "mean_Å": 2.17}, "N–Ru": {"for_each_molecule": 1.0, "mean_Å": 2.19}}, "share_of_the_face_hidden_from_above": 0.8, "widest_opening_from_above_Å": 2.3, "widest_opening_with_one_missing_Å": 4.7, "energy_of_adding_the_first_eV": {"r²SCAN+rVV10": -1.46, "rev-vdW-DF2": -1.25, "optB88-vdW": -1.18, "spread": "0.28 eV (19%)"}, "loss_by_heat": {"equation": "C₄H₁₀N* → C₄H₉N + H*", "doubts": ["Some of these results are doubtful; see the notes after them."], "note": "In r²SCAN+rVV10 its top is crossed far faster than this, and the rate is set by the escape of what leaves.", "reaction_energy_with_the_by_product_adsorbed_eV": {"r²SCAN+rVV10": -0.05, "rev-vdW-DF2": -0.06, "optB88-vdW": 0.08, "spread": "0.14 eV"}, "reaction_energy_with_the_by_product_in_the_gas_eV": {"r²SCAN+rVV10": 1.7, "rev-vdW-DF2": 1.5, "optB88-vdW": 1.64, "spread": "0.20 eV (12%)"}, "vibrations": "calculated", "log10_rate_per_molecule_per_second": {"r²SCAN+rVV10": [-1.1, 2.8, 5.4], "rev-vdW-DF2": [1.2, 4.7, 7.0], "optB88-vdW": [1.1, 4.6, 6.8], "spread": [2.3, 1.9, 1.6]}, "notes_on_the_results": {"doubts": ["The layer is crowded, in that its weakest molecule gains 0.6 eV less than a lone one in r²SCAN+rVV10. Any one molecule's loss can relieve that, so a fast loss may only thin the layer.", "Its molecules also rest on the face by a fully bonded N, O or S. Scissions at that atom weren't searched, so the layer may go far sooner than this."]}}, "loss_by_H₂": {"equation": "C₄H₁₀N* + H₂ → BuNH₂ + H*", "doubts": ["Some of these results are doubtful; see the notes after them."], "reaction_energy_with_the_by_product_in_the_gas_eV": {"r²SCAN+rVV10": 0.3, "rev-vdW-DF2": 0.24, "optB88-vdW": 0.37, "spread": "0.13 eV (43%)"}, "vibrations": "calculated", "notes_on_the_results": {"doubts": ["This is of H₂'s binding. No bound state of the whole molecule was found.", "The layer is crowded, in that its weakest molecule gains 0.6 eV less than a lone one in r²SCAN+rVV10. Any one molecule's loss can relieve that, so a fast loss may only thin the layer."]}}}, "SiOCH": {"form": "a layer of C₄H₁₀N from BuNH₂, held by N–Si bonds, in place of some of the face's OH (BuNH₂ + OH* → C₄H₁₀N* + H₂O)", "doubts": ["Some of these results are doubtful; see the notes after them."], "molecules_in_the_cell": 1, "molecules_per_nm2": 0.7, "height_Å": 0.9, "bonds_to_the_face": {"N–Si": {"for_each_molecule": 1.0, "mean_Å": 1.68}}, "share_of_the_face_hidden_from_above": 0.22, "widest_opening_from_above_Å": 9.0, "face's_protons_left_in_the_cell": {"O–H": 1}, "energy_of_adding_the_first_eV": {"r²SCAN+rVV10": 0.1, "rev-vdW-DF2": 0.07, "optB88-vdW": -0.1, "HSE06-D3(BJ)": -0.03, "ωB97M-V": -0.01, "spread": "0.20 eV (200%)"}, "notes_on_the_results": {"doubts": ["By r²SCAN+rVV10 this form wouldn't be taken up in 100 s at 100 Pa and then stay for a second, between 100 and 300 °C, so the layer may not form.", "The layer that we call full hides 22% of the face, not counting the face's own groups, and has an opening 9.0 Å wide. Molecules in another form might fill that."]}}}, "precursor_on_a_full_layer": {"Ru(0001)": {"note": "These take the layer as given, though r²SCAN+rVV10 doesn't show it to stay at 250 or 350 °C.", "not_searched": ["No further reaction was searched, since in the learned potential the precursor reacts freely with the face itself."], "whole_molecule": {"held_by": "bonding of its O to the face's Ru, bonding of its Ru to the face's Ru and hydrogen bonding of its O to an inhibitor's H", "shortest_distances_Å": {"its Ru to the face's Ru": 2.6, "its O to the face's Ru": 1.92}, "height_of_its_Ru_above_the_undisturbed_layer's_highest_heavy_atom_Å": -2.0, "bader_charge_of_the_bound_molecule_e": -2.02, "binding_energy_eV": {"r²SCAN+rVV10": -5.31, "rev-vdW-DF2": -4.54, "optB88-vdW": -4.58, "spread": "0.77 eV (15%)"}, "vibrations": "estimated", "desorption": {"log10_prefactor_per_second_at_250_C": 17.7, "log10_rate_constant_per_second": {"r²SCAN+rVV10": [-45.3, -33.3, -25.1], "rev-vdW-DF2": [-36.2, -25.8, -18.9], "optB88-vdW": [-36.7, -26.3, -19.2], "spread": [9.1, 7.5, 6.2]}}}}, "SiOCH": "It wasn't calculated, since this layer isn't shown to stay at any of these temperatures, by any of the methods."}, "precursor_on_a_layer_with_one_molecule_missing": {"Ru(0001)": {"note": "These take the layer as given, though r²SCAN+rVV10 doesn't show it to stay at 250 or 350 °C.", "not_searched": ["No further reaction was searched, since in the learned potential the precursor reacts freely with the face itself.", "The products of scission of its Ru–O bond didn't keep their bonds as DFT relaxed them."], "whole_molecule": {"held_by": "bonding of its O to the face's Ru, bonding of its Ru to the face's Ru and hydrogen bonding of its O to an inhibitor's H", "shortest_distances_Å": {"its O to the face's Ru": 1.92}, "height_of_its_Ru_above_the_undisturbed_layer's_highest_heavy_atom_Å": -2.0, "bader_charge_of_the_bound_molecule_e": -1.91, "binding_energy_eV": {"r²SCAN+rVV10": -5.04, "rev-vdW-DF2": -4.31, "optB88-vdW": -4.36, "spread": "0.73 eV (14%)"}, "vibrations": "estimated", "desorption": {"log10_prefactor_per_second_at_250_C": 17.7, "log10_rate_constant_per_second": {"r²SCAN+rVV10": [-42.2, -30.7, -23.0], "rev-vdW-DF2": [-33.5, -23.7, -17.0], "optB88-vdW": [-34.0, -24.1, -17.4], "spread": [8.7, 7.0, 6.0]}}}, "fastest_reaction_by_r²SCAN+rVV10_at_250_C": {"equation": "RuO₄ → its products* (Ru–O parted)", "doubts": ["Some of these results are doubtful; see the notes after them."], "sort": "the reaction of a pose as DFT relaxed it", "reaction_energy_eV": {"r²SCAN+rVV10": -6.07, "rev-vdW-DF2": -5.35, "optB88-vdW": -5.47, "spread": "0.72 eV (12%)"}, "vibrations": "estimated", "notes_on_the_results": {"doubts": ["No barrier was found on the path to its product, so its rate is an upper limit.", "That nothing hinders its way from the gas is the learned potential's finding alone."]}}, "notes_on_the_results": {"doubts": ["The precursor binds less strongly here than on the full layer. That layer's pose was tried here too, less the missing molecule, and did worse than there."]}}, "SiOCH": "It wasn't calculated, since this layer isn't shown to stay at any of these temperatures, by any of the methods."}, "comparison": {"about": "These are calculated steps on ideal slabs, and no forecast of whether or where a film grows, even where the methods agree. A rule that we built on such steps called 22 of 50 published cases of selective deposition rightly (44%), where always saying “no selectivity” gets 25. What follows comes from the same states as the rates above. The precursor's uptake is how often an empty site gains it for at least a second. Where the bound molecule stays that long, every collision is assumed to count, less any that a calculated saddle before that state turns back. Otherwise it's the collisions times the chance of its likeliest reaction that leaves its central atom there. It has a range where a product can fall back or carry that atom off, or where the whole molecule, if it ignored its neighbours, would fill most sites but leaves within a second, as the further step that uses that state up takes a second or no time. Where r²SCAN+rVV10 has a by-product leave within that second, its calculated exit is the further step, and gives no range. By our own criterion the inhibitor stays where a lone molecule takes the layer's form within 100 s at 100 Pa, and then can't return to the gas within a second. A form that loses an H to a metal, or an acidic one to a bare metallic nitride's N or a metal's adsorbed O (whose hop to the metal is assumed), stays instead unless it's over 0.2 eV uphill in free energy, with that H adsorbed or gone as H₂ at 0.1 Pa, and always where we lack the H's energy. The layer is then taken to be complete, unless heat removes one of its molecules, or takes one over the top of a scission on a metal (other than a β hydrogen's), within a second, which may only thin it, and the precursor then has no rate. Nor has it where a form that wouldn't last crosses such a top, or loses one of two fragments other than H, sooner than it returns to the gas. Otherwise, where no form stays the surface is taken to be clean, though a few molecules may still break there, and where only another form does, whose layer wasn't calculated, the precursor has no rate. A layer is full by our own cut-off on what a further molecule gains, and a missing molecule's site is as it was before the inhibitor came. Further bonds, cross-links and reactions of a molecule's leftover ligands are left out, and only a few sorts of loss were searched. A form that has given off a by-product is assumed not to return, though on a hydroxylated oxide it might, by taking a neighbouring OH's proton.", "the_inhibitor's_fate": {"Ru(0001)": {"note": "These leave out a possible way of decomposing, which wasn't searched.", "r²SCAN+rVV10": ["stays but loses a further H", "thins or decomposes", "thins or decomposes"], "rev-vdW-DF2": ["thins or decomposes", "thins or decomposes", "thins or decomposes"], "optB88-vdW": ["thins or decomposes", "thins or decomposes", "thins or decomposes"]}, "SiOCH": {"r²SCAN+rVV10": ["reacts too slowly to stay", "reacts too slowly to stay", "reacts too slowly to stay"], "rev-vdW-DF2": ["reacts too slowly to stay", "reacts too slowly to stay", "reacts too slowly to stay"], "optB88-vdW": ["reacts too slowly to stay", "reacts too slowly to stay", "reacts too slowly to stay"], "HSE06-D3(BJ)": ["reacts too slowly to stay", "reacts too slowly to stay", "reacts too slowly to stay"], "ωB97M-V": ["reacts too slowly to stay", "reacts too slowly to stay", "reacts too slowly to stay"]}}, "log10_of_the_precursor's_uptake_on_Ru(0001)_over_that_on_SiOCH": {"without the inhibitor": {"r²SCAN+rVV10": [13.2, 11.5, 10.2], "rev-vdW-DF2": [13.8, 11.9, 10.6], "optB88-vdW": [12.0, 10.5, 9.5], "spread": [1.8, 1.4, 1.1]}}, "at_250_C": {"without the inhibitor": "By r²SCAN+rVV10, on Ru(0001) the precursor binds by 4.8 eV and stays, and is assumed to be taken up at every collision, which is an upper limit, as any barrier on its way in is left out. On SiOCH the precursor is taken up by reacting (C–H* + RuO₄ → C–(RuO₄·H)*), at about 10^-7 s⁻¹. On SiOCH a reaction whose path wasn't found could be faster. Its calculated uptake is at least tenfold faster on Ru(0001) by all 3 methods."}}, "run_times": {"about": "Measured hours of all the calculations that this pair draws on, most of which other records share. A card is a GPU.", "programs": ["dft", "dft", "PET-MAD-S 1.6.0", "simple-dftd3 1.7"], "r²SCAN+rVV10": {"core_hours": 2180.42}, "rev-vdW-DF2": {"core_hours": 172.11}, "optB88-vdW": {"core_hours": 231.55}, "HSE06-D3(BJ)": {"core_hours": 0.27, "card_hours": 0.11}, "ωB97M-V": {"core_hours": 0.7, "card_hours": 0.21}, "searches, and other runs": {"core_hours": 363.15, "card_hours": 0.19}}}